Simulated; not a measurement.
{"material": "amorphous SiO₂/largely crystalline HfO₂ with an oxide layer of 50% Ba and 50% Nd", "family": "dipole layers between amorphous silica and largely crystalline hafnia", "design": {"dopant": "Ba", "codopant": "Nd", "share": 50}, "added_cations_1e14_per_cm2": {"Ba": 3.63, "Nd": 3.63}, "method": "Learned potentials made this structure. NEP89 quenched the two films, and PET-MAD relaxed them, and then, with every mass set to 25 u, melted the middle of the stack at 5000 K, held it at 3200 K for 4.5 ps, cooled it to 1400 K in 9 ps and then to 100 K, and relaxed it. r²SCAN in our DFT code at 500 eV (PAW, Γ point, dipole correction) then relaxed it for up to 12 steps, towards 0.12 eV/Å. Atoms tagged 0 stayed where the potentials put them, and those tagged 2 moved as one body. The undoped stacks' and crystalline oxides' values were calculated beforehand in our DFT code, with the same PAW files. A threshold shift is the vacuum step of a blank, which is the same stack with a layer of HfO₂, less this stack's. The learned potential is poor for open 4f shells, so it melted La in place of Nd, and only the DFT relaxation tells the two apart. There Nd is trivalent, with its 4f electrons held in the core, so their levels are left out of the gap.", "check_against_measurements": "This method missed its check: for six elements, differences between mean shifts were 0.32 V off, where 0.25 was allowed and predicting no change gives 0.44. That supports a large change's direction, and not its size. The other quantities are unchecked. No measured shift was compared for Ba. No measured shift was compared for Nd.", "limits": "There is no silicon channel, gate metal or fixed charge, and the layer was put at the interface by hand. The potentials have no explicit long-range electrostatics. PET-MAD's energies favour large dipoles more than r²SCAN's do, so it probably exaggerates differences between layers. The slab's free faces can set its gap. The melt's height is fixed by an assumed volume for each oxide, which the added thickness mostly repeats.", "note": "This is one small glass. Its step scatters from glass to glass by 0.6 to 1.2 V, depending on the layer, so only the mean of many is a prediction. A state's shares are as our DFT code divides it among the atoms, and another division would give other shares.", "caution": "Some of these results are doubtful; see the notes after them.", "zero_of_the_shifts": "The blank only adds HfO₂ to HfO₂, which should shift nothing, yet its vacuum step lies 0.26 ± 0.05 V from that of the stack with no layer, for an unknown cause. So the zero of these shifts is unsure by about that much, and those from the blank were mostly more negative than the measured ones.", "threshold_shift_of_all_cells_V": {"mean": -1.04, "standard_error": 0.076, "cells": 128, "mean_from_the_stack_with_no_layer": -0.775}, "r2SCAN": {"vacuum_step_hafnia_less_silica_eV": 0.293, "slab_gap_eV": 4.376, "highest_filled_state_shares": {"Si": 0.0, "O": 0.95, "Hf": 0.04, "Nd": 0.0, "Ba": 0.0}, "lowest_empty_state_shares": {"Si": 0.02, "O": 0.52, "Hf": 0.35, "Nd": 0.06, "Ba": 0.05}, "threshold_shift_V": -0.69, "largest_force_left_eV_per_angstrom": 0.181, "dopants": {"Ba": {"effective_coordination_number": 6.13, "oxygen_bond_angstrom": 2.763, "share_of_its_oxygens_on_Si": 0.62, "share_of_its_oxygens_on_Hf": 0.52}, "Nd": {"effective_coordination_number": 5.81, "oxygen_bond_angstrom": 2.399, "share_of_its_oxygens_on_Si": 0.36, "share_of_its_oxygens_on_Hf": 0.72}}, "Si_O_Si_bridges": 41, "oxygens_on_one_Si": 14, "O_O_bonds": 0}, "structure_from_the_learned_potentials": {"cell_angstrom": [10.5, 10.5, 31.0], "elements": "Si O O Si Si Si Si O O Si Si O Si O O O O O O Si O O Si O O O O Si O Si O Si O O O O O O Si O O O Si O Si O Si Si O Si O Si Si O O Si O O O O O O O Si O Si O O O O O O O O O O Hf O O O O O O Hf Hf O Hf Hf Hf Hf O Hf O O Hf Hf Hf O O O O O O Hf Hf O O O O O O O Hf O O Hf O O O O O Hf O Hf O O O O O O O Hf O Hf O Hf Hf O O O Hf O Hf Hf Nd O O O O Ba Ba O O Nd O Nd Nd Ba O Ba O O", "tags": "111001111100101010001101100110101000101010111000011100101001101101110101111211211211111112111211211121221121112122111221211122121221121121112211111111111111111111", "positions_angstrom": [[10.057, 6.296, 17.361], [3.852, 4.377, 10.814], [2.796, 8.547, 11.601], [3.596, 3.694, 6.844], [5.059, 10.08, 8.664], [8.989, 4.2, 12.264], [2.225, 7.336, 12.488], [10.037, 3.09, 12.771], [8.674, 6.074, 16.48], [9.33, 9.481, 11.125], [6.963, 6.134, 8.432], [6.933, 4.547, 8.722], [0.913, 3.379, 13.645], [4.485, 0.013, 5.454], [5.653, 4.596, 12.71], [4.47, 0.942, 7.968], [1.196, 7.832, 13.666], [0.477, 1.61, 8.111], [4.698, 9.013, 7.516], [1.615, 8.083, 7.303], [3.359, 6.621, 13.412], [10.258, 5.869, 9.533], [4.222, 6.594, 6.797], [9.585, 5.688, 12.025], [8.406, 3.709, 10.856], [10.227, 4.294, 7.453], [6.672, 10.283, 8.831], [4.295, 9.104, 11.35], [9.541, 10.071, 12.605], [5.058, 1.201, 6.451], [6.251, 2.928, 14.75], [3.952, 9.093, 6.053], [9.906, 10.426, 9.932], [4.401, 7.62, 5.516], [2.312, 8.982, 6.094], [0.42, 6.954, 7.231], [0.81, 4.877, 14.236], [8.428, 6.353, 7.729], [3.024, 3.533, 9.678], [5.656, 6.439, 7.54], [1.02, 2.175, 14.726], [4.059, 3.789, 8.392], [2.891, 1.925, 11.976], [2.934, 2.038, 10.347], [7.351, 3.328, 9.682], [4.502, 2.638, 6.0], [7.608, 0.792, 7.932], [0.862, 3.185, 7.928], [8.03, 2.126, 8.803], [6.835, 7.773, 11.143], [10.077, 8.033, 11.044], [0.001, 6.494, 10.954], [9.959, 5.845, 7.97], [2.048, 3.235, 6.828], [7.039, 7.363, 12.686], [10.395, 0.1, 8.365], [7.218, 6.812, 9.89], [1.39, 3.783, 9.355], [3.802, 5.15, 6.196], [4.272, 10.053, 10.053], [4.448, 2.275, 12.447], [8.996, 0.065, 7.503], [1.522, 6.32, 11.44], [5.02, 3.595, 11.635], [0.916, 9.347, 8.104], [6.479, 4.366, 14.119], [6.066, 2.888, 10.589], [7.721, 9.165, 10.974], [6.688, 1.162, 6.616], [2.356, 0.591, 12.623], [2.917, 7.122, 7.712], [5.235, 7.872, 10.86], [2.714, 0.198, 18.875], [4.342, 2.888, 21.083], [1.11, 8.416, 20.997], [6.84, 0.233, 25.546], [6.819, 6.2, 17.075], [8.469, 0.116, 15.671], [8.77, 6.009, 23.906], [9.693, 2.524, 20.458], [3.603, 7.838, 22.012], [10.034, 3.969, 23.165], [6.26, 5.658, 15.086], [8.481, 8.072, 19.875], [0.386, 4.174, 19.574], [9.772, 7.429, 18.493], [2.895, 1.917, 19.889], [5.778, 6.248, 20.67], [0.292, 2.334, 22.238], [5.368, 5.809, 24.416], [9.96, 5.39, 20.766], [5.696, 2.123, 22.484], [1.991, 8.354, 18.609], [3.681, 9.401, 24.374], [2.656, 7.218, 20.285], [10.385, 5.891, 22.608], [7.707, 7.587, 23.2], [7.634, 2.04, 18.156], [4.47, 7.572, 19.406], [3.89, 5.471, 20.807], [6.753, 4.811, 25.39], [7.117, 6.784, 19.021], [0.473, 7.51, 23.67], [5.6, 9.852, 24.356], [0.959, 9.905, 19.553], [9.218, 7.554, 21.78], [7.514, 2.676, 23.456], [6.28, 6.11, 22.644], [1.81, 2.982, 18.52], [1.753, 5.686, 19.33], [2.092, 2.472, 23.291], [1.688, 3.391, 21.004], [2.845, 0.544, 23.118], [6.166, 7.88, 24.526], [6.745, 8.047, 16.281], [6.175, 3.041, 19.168], [4.382, 2.468, 18.505], [6.486, 0.265, 22.739], [4.726, 4.096, 23.393], [5.818, 4.636, 17.794], [3.614, 6.541, 24.918], [3.135, 4.172, 22.278], [3.055, 4.576, 15.822], [6.92, 9.973, 16.725], [8.649, 9.267, 23.817], [9.993, 0.801, 23.261], [5.69, 10.269, 15.214], [9.005, 2.396, 25.495], [5.078, 9.976, 17.818], [1.941, 5.635, 22.883], [4.561, 1.287, 23.942], [8.599, 0.978, 19.636], [10.198, 4.732, 17.79], [8.283, 0.925, 24.376], [6.588, 4.47, 20.436], [10.326, 9.238, 22.587], [8.407, 4.052, 24.591], [9.459, 9.871, 20.7], [3.934, 0.481, 21.458], [6.813, 8.113, 21.238], [2.564, 7.668, 23.674], [1.559, 9.599, 23.422], [3.325, 9.115, 17.309], [2.193, 6.164, 15.111], [0.918, 10.306, 14.125], [10.179, 0.529, 18.449], [2.112, 3.231, 12.574], [6.684, 1.545, 20.546], [8.042, 4.436, 13.56], [9.623, 2.364, 16.5], [3.938, 1.886, 15.581], [0.689, 6.789, 16.325], [7.598, 9.688, 18.892], [3.409, 4.741, 18.0], [2.466, 10.144, 15.902], [5.258, 7.963, 14.305], [5.381, 9.739, 20.192], [7.044, 0.767, 13.27], [3.594, 7.418, 16.162], [9.119, 7.187, 14.178], [1.364, 0.78, 21.112], [4.968, 9.675, 12.675]]}, "structure_after_r2SCAN": {"cell_angstrom": [10.5, 10.5, 31.0], "elements": "Si O O Si Si Si Si O O Si Si O Si O O O O O O Si O O Si O O O O Si O Si O Si O O O O O O Si O O O Si O Si O Si Si O Si O Si Si O O Si O O O O O O O Si O Si O O O O O O O O O O Hf O O O O O O Hf Hf O Hf Hf Hf Hf O Hf O O Hf Hf Hf O O O O O O Hf Hf O O O O O O O Hf O O Hf O O O O O Hf O Hf O O O O O O O Hf O Hf O Hf Hf O O O Hf O Hf Hf Nd O O O O Ba Ba O O Nd O Nd Nd Ba O Ba O O", "tags": "111001111100101010001101100110101000101010111000011100101001101101110101111211211211111112111211211121221121112122111221211122121221121121112211111111111111111111", "positions_angstrom": [[10.085, 5.537, 17.299], [3.805, 4.336, 10.822], [2.948, 8.333, 11.953], [3.596, 3.694, 6.844], [5.059, 10.08, 8.664], [9.01, 4.162, 12.275], [2.392, 6.922, 12.532], [9.843, 2.881, 12.802], [8.666, 5.52, 16.455], [9.478, 9.361, 11.112], [6.963, 6.134, 8.432], [6.933, 4.547, 8.722], [0.864, 2.907, 13.433], [4.485, 0.013, 5.454], [5.716, 4.478, 12.622], [4.47, 0.942, 7.968], [1.289, 7.346, 13.671], [0.477, 1.61, 8.111], [4.698, 9.013, 7.516], [1.615, 8.083, 7.303], [3.499, 6.141, 13.402], [10.239, 5.82, 9.532], [4.222, 6.594, 6.797], [9.8, 5.568, 12.075], [8.37, 3.763, 10.857], [10.227, 4.294, 7.453], [6.672, 10.283, 8.831], [4.34, 9.125, 11.516], [9.802, 9.908, 12.591], [5.058, 1.201, 6.451], [6.426, 2.618, 14.431], [3.952, 9.093, 6.053], [9.949, 10.384, 9.935], [4.401, 7.62, 5.516], [2.312, 8.982, 6.094], [0.42, 6.954, 7.231], [1.114, 4.33, 14.113], [8.428, 6.353, 7.729], [3.02, 3.537, 9.638], [5.656, 6.439, 7.54], [1.088, 1.594, 14.356], [4.059, 3.789, 8.392], [2.931, 1.72, 11.647], [3.076, 1.963, 10.057], [7.344, 3.327, 9.681], [4.502, 2.638, 6.0], [7.608, 0.792, 7.932], [0.862, 3.185, 7.928], [8.03, 2.126, 8.803], [6.903, 7.722, 11.22], [10.273, 7.947, 10.99], [0.134, 6.382, 10.949], [9.959, 5.845, 7.97], [2.048, 3.235, 6.828], [7.167, 7.295, 12.756], [10.395, 0.1, 8.365], [7.188, 6.808, 9.899], [1.39, 3.783, 9.355], [3.802, 5.15, 6.196], [4.311, 9.922, 10.084], [4.333, 2.249, 12.355], [8.996, 0.065, 7.503], [1.696, 6.168, 11.281], [5.004, 3.524, 11.571], [0.916, 9.347, 8.104], [6.545, 4.145, 14.002], [6.028, 2.834, 10.502], [7.86, 9.075, 11.028], [6.688, 1.162, 6.616], [2.704, 0.244, 12.123], [2.917, 7.122, 7.712], [5.301, 7.877, 11.053], [2.481, -0.425, 18.591], [4.257, 1.842, 21.181], [1.23, 7.517, 20.945], [6.921, -0.621, 25.464], [6.812, 5.594, 17.054], [8.574, -0.783, 15.635], [8.851, 5.155, 23.824], [9.738, 1.677, 20.324], [3.75, 6.875, 21.96], [10.115, 3.115, 23.083], [6.132, 5.271, 15.091], [8.566, 7.186, 19.86], [0.436, 3.43, 19.473], [9.919, 6.653, 18.487], [2.875, 1.077, 19.827], [5.867, 5.299, 20.626], [0.346, 1.489, 22.138], [5.449, 4.956, 24.334], [9.985, 4.568, 20.694], [5.804, 1.308, 22.401], [2.302, 7.641, 18.591], [3.762, 8.547, 24.292], [2.803, 6.369, 20.199], [10.47, 5.041, 22.543], [7.788, 6.734, 23.118], [7.689, 0.943, 17.959], [4.683, 6.597, 19.39], [3.958, 4.507, 20.688], [6.833, 3.957, 25.308], [7.279, 5.845, 19.034], [0.553, 6.656, 23.588], [5.681, 8.998, 24.274], [1.013, 9.003, 19.516], [9.316, 6.705, 21.735], [7.595, 1.822, 23.374], [6.4, 5.198, 22.578], [1.841, 2.22, 18.407], [1.821, 4.902, 19.219], [2.173, 1.618, 23.209], [1.711, 2.573, 20.902], [2.925, -0.31, 23.036], [6.247, 7.026, 24.444], [6.715, 7.491, 16.358], [6.317, 2.184, 18.935], [4.45, 1.718, 18.554], [6.566, -0.589, 22.656], [4.807, 3.242, 23.31], [5.939, 3.85, 17.703], [3.695, 5.687, 24.836], [3.184, 3.276, 22.247], [3.243, 4.085, 15.893], [7.031, 9.447, 16.84], [8.73, 8.413, 23.735], [10.074, -0.053, 23.179], [5.776, 9.868, 15.387], [9.086, 1.542, 25.413], [5.093, 9.276, 17.947], [2.022, 4.781, 22.801], [4.642, 0.433, 23.86], [8.641, 0.071, 19.634], [10.164, 3.954, 17.695], [8.363, 0.071, 24.294], [6.564, 3.445, 20.399], [10.405, 8.38, 22.547], [8.487, 3.198, 24.509], [9.543, 9.01, 20.684], [3.836, -0.617, 21.288], [6.896, 7.218, 21.213], [2.645, 6.814, 23.592], [1.64, 8.745, 23.34], [3.348, 8.733, 17.191], [2.343, 5.62, 15.136], [1.422, 9.777, 13.64], [10.167, -0.492, 18.41], [1.803, 2.757, 12.125], [6.728, 0.688, 20.419], [8.07, 4.539, 13.531], [10.349, 1.245, 16.637], [4.127, 1.484, 15.095], [0.738, 6.051, 16.295], [7.636, 8.797, 18.932], [3.534, 3.854, 18.066], [2.539, 9.8, 15.691], [5.338, 7.626, 14.354], [5.498, 8.811, 20.213], [7.392, 0.351, 13.464], [3.625, 7.094, 15.989], [9.198, 7.106, 14.414], [1.379, -0.044, 21.0], [5.07, 9.648, 12.845]]}, "notes_on_the_results": {"known_limit": "Where our DFT code holds a lanthanide's 4f shell in the core, it uses pslibrary's PAW files with an added f projector. That projector was set by agreement with VASP, so a repeat in VASP isn't wholly independent. "}, "run_times": ["melt and quench of 2 cells with the learned potential PET-MAD, 64 runs (162 atoms): 2,136 to 4,537 s each on 4 vCPUs (AMD EPYC, Intel Xeon).", "r²SCAN relaxation in our DFT code, 128 runs (162 atoms): 134 to 1,223 s each on 16 vCPUs (AMD EPYC, Intel Xeon).", "HSE06 single point in our DFT code, 4 runs (162 atoms): 414 to 756 s each on 16 vCPUs (AMD EPYC, Intel Xeon)."]}